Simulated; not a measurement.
{"formula": "Mg2Ti3O8", "space_group": "P6_3mc", "property": "quasiparticle band gap", "method": {"name": "G₀W₀ from r²SCAN with the DFT code's correction for the incomplete basis, without phonons or spin–orbit coupling", "program": "The DFT code, with the basis correction from", "known_error": "In our tests on 28 compounds of Ti, V or Cr, G₀W₀ from r²SCAN with the basis correction and the self-energy's diagonal alone missed 9 measured band gaps by 0.3 eV on average (by 6% in the median) and by 0.9 at worst, and was too wide in 7 and too narrow in 2. It lay from 0.27 eV below to 2.61 eV above the 19 measured optical gaps, which excitons can lower, and differed from them by 32% in the median. Spin–orbit coupling was included in 24 of those tests."}, "notes": ["Excitons absorb light below this gap: by some tens of meV in a covalent semiconductor, by up to several tenths of an eV in an oxide, and by 1 to 4 eV where molecular ions or separate groups, such as NO₂⁻ or VO₄³⁻, hold them.", "Coordinates of k are in the reciprocal axes of the conventional cell."], "caution": "The crystal's structure or ground state is in some doubt; see the notes after the results.", "values": {"band_gap_eV": 4.69, "gap_type": "indirect", "valence_top_at": "near k = (0.21, 0.17, 0)", "conduction_bottom_at": "Γ", "least_direct_gap_eV": 4.86, "least_direct_gap_at": "Γ", "numerical_error_eV": 0.25, "quasiparticle_weight_at_valence_top": 0.74, "quasiparticle_weight_at_conduction_bottom": 0.74, "gap_between_the_same_states_in_r²SCAN_eV": 3.17, "gap_between_the_same_states_with_bare_exchange_eV": 15.6}, "structure": {"cell": {"a": 5.915, "c": 9.341}, "sites": [["Mg", "2b", "1/3", "2/3", 0], ["Mg", "2b", "1/3", "2/3", 0.3931], ["Ti", "6c", 0.1628, 0.8372, 0.6726], ["O", "2a", 0, 0, 0.0649], ["O", "2b", "1/3", "2/3", 0.7856], ["O", "6c", 0.1634, 0.8366, 0.2713], ["O", "6c", 0.4811, 0.5189, 0.5503]], "relaxed_in": "r²SCAN", "starting_structure": "a calculated one from the Materials Project"}, "ground_state": {"method": "r²SCAN", "program": "dft", "energy_above_hull_meV_per_atom": 48, "band_gap_eV": 3.17, "magnetic_order": "none"}, "notes_on_the_results": {"notes": ["On 18 k-points, with the screening and the empty bands cut off at 100 eV, G₀W₀'s gap is an unconverged 4.78 eV between the final edge states. Extrapolating the mesh, from 8 and 18 points, changes that by 0.00 eV. The DFT code's own correction for the incomplete basis, taken from two further runs on that finer mesh, one without it and one with it and with the program's own choice of bands and screening cutoff, changes it by −0.09 eV. An edge lies between the mesh's points, where the correction is interpolated. The numerical error is about ±0.25 eV, mostly from the basis. The basis's share of that error isn't measured for this crystal, but is taken as 40% of the correction, and at least 0.25 eV.", "The compact d levels of Ti converge very slowly with the basis in GW, so where they form a band edge, the gap rests on the DFT code's correction for that basis, and may be off by a few tenths of an eV. Its accuracy isn't established for Ti, where the error may be larger.", "As is usual, this G₀W₀ takes only the self-energy's diagonal, and linearises the quasiparticle equation. The weights Z are from the runs without the basis correction.", "The DFT code gives the quasiparticle levels and their correction for the basis, and our own scripts extrapolate them in k-points and interpolate them onto a denser mesh of k-points.", "The remaining notes are on the crystal's structure and ground state.", "Learned potentials relaxed some other structures of this formula and put them higher, and DFT didn't calculate them, so one may still be lower."]}, "run_times": {"this_property": ["G₀W₀@r²SCAN quasiparticle energies with their ground state, 2 runs (26 atoms, 747 bands, 100 eV screening cutoff): 57 s (2×2×2 k-mesh) and 3.4 min (18 k-points) on 4 vCPUs (AMD EPYC).", "r²SCAN single point with band energies (26 atoms, 48 k-points, bands at 4 k-points): 15 s on 4 vCPUs (Intel Xeon 6975P-C).", "G₀W₀@r²SCAN quasiparticle energies without the basis correction, with their ground state (26 atoms, 18 k-points, 747 bands, 100 eV screening cutoff): 9.0 min on 4 vCPUs (Intel Xeon).", "G₀W₀@r²SCAN quasiparticle energies with the basis correction, with their ground state (26 atoms, 18 k-points, 540 bands, 101 eV screening cutoff): 14 min on 4 vCPUs (Intel Xeon).", "Together these used 1.9 vCPU-hours."]}}